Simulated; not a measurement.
{"formula": "SrY2O4", "space_group": "Pnma", "property": "point defect", "of": {"defect": "Sr on Y's site", "site": ["Y", "4c", 0.0769, 0.25, 0.3879]}, "method": {"name": "r²SCAN supercell at one k-point, searched from several starting structures in PBEsol, corrected for its size, and set against HSE06's band edges, with the energies of the states that are stable or nearly so from a larger supercell of 168 atoms", "program": "VASP 6.6.1, with our DFT code for the band edges and the permittivity, and pydefect 0.10.1 for the correction", "known_error": "This sort of defect wasn't checked systematically, but donors' levels deeper than 0.1 eV were 0.4 eV from measured ones on average, and anion vacancies' 0.6 eV, and localised holes were up to 0.8 eV too deep; formation energies were 0.5 eV off for Schottky and Frenkel pairs, nearly all in halides, and a like calculation of neutral oxygen vacancies was 0.8 eV off; those tests had no larger supercell."}, "notes": ["Only the nearest neighbours are listed, so longer bonds may be left out. An element's sites are numbered in the order in which the structure lists them. HSE06 often makes so wide a gap too narrow, by a few tenths of an eV or, in the widest, by over 2 eV, so levels may lie further from one edge or both than is given, and one just inside the true gap may be missed. The edges' error also passes into the formation energies of charged states, and of those with a shallow or localised carrier.", "The remaining notes are on the crystal's structure and ground state.", "The gap in r²SCAN is typically 20 to 30% too narrow, by our tests."], "caution": "Some of these results are doubtful; see the notes after them.", "values": {"host_band_gap_eV": 5.31, "stable_charges": [0, -1], "further_charges_may_be_stable": true, "transition_levels": [{"charges": "0/-1", "above_valence_band_eV": 1.05, "below_conduction_band_eV": 4.26, "kind": "hole localised at the defect"}], "formation_energy_with_fermi_level_at_valence_band_top_eV": {"+1": 1.41, "0": 1.35, "-1": 2.39}, "formation_energy_with_fermi_level_in_mid_gap_eV": -0.26, "growth_for_these_energies": {"favours_the_defect": "most", "chemical_potentials_from_elements_at_0_K_eV": {"Sr": -4.85, "Y": -8.07}, "in_equilibrium_with": ["O₂ gas at 1000 K and 1 bar", "solid SrO from the Materials Project"]}, "opposite_growth": {"chemical_potentials_from_elements_at_0_K_eV": {"Sr": 0.0, "Y": -0.64}, "in_equilibrium_with": ["elemental Sr", "solid Y₂O₃ from the Materials Project"], "adds_to_formation_energy_eV": 2.58}, "unpaired_electrons": {"0": 1, "-1": 0}, "capture_of_a_carrier": {"charge_before": 0, "captures": "electron", "zero_phonon_line_eV": 4.26, "relaxation_energy_eV": 0.97, "mean_phonon_energy_meV": 50, "huang_rhys_factor": 19.5, "classical_barrier_to_nonradiative_capture_eV": 2.79, "emission_peak_if_radiative_eV": 3.29, "emission_width_at_300_K_eV": 0.6}}, "structure": {"cell": {"a": 10.072, "b": 3.409, "c": 11.92}, "sites": [["Sr", "4c", 0.2472, 0.25, 0.1496], ["Y", "4c", 0.0769, 0.25, 0.3879], ["Y", "4c", 0.0771, 0.25, 0.8895], ["O", "4c", 0.075, 0.25, 0.5773], ["O", "4c", 0.2886, 0.25, 0.8249], ["O", "4c", 0.3742, 0.25, 0.5199], ["O", "4c", 0.4853, 0.25, 0.2839]], "relaxed_in": "r²SCAN", "starting_structure": "a measured one from the Crystallography Open Database"}, "ground_state": {"method": "r²SCAN", "program": "our DFT code", "energy_above_hull_meV_per_atom": 0, "magnetic_order": "none"}, "notes_on_the_results": {"notes": ["Charges from +3 to −1 were calculated, in a supercell of 84 atoms whose images lie 10.1 Å apart. There, at one mean-value k-point, away from Γ, VASP relaxed 61 defect structures with PBEsol, and then, with r²SCAN, the best at each charge that the defect held. A relaxation stops, often at its first step in the second functional, once it is predicted to gain under 4 meV more in the first or 8 meV in the second, and that gain is counted. One that runs out of steps may have up to 50 meV left. The size correction (after Kumagai and Oba) uses a static permittivity of 17 to 22 by axis. Each of two sites of Y had its own search through the charges. The numbers here are for the site Y1, on which the defect costs least in r²SCAN, to within 0.05 eV, at a charge of 0.", "Aligned by the mean electrostatic potential, HSE06's valence-band top lies 0.75 eV below r²SCAN's, and its conduction-band bottom 0.27 eV above r²SCAN's, whose gap is 4.29 eV with the supercell's settings. Unless it is said below, a deep level stays put while those edges move, so its depth changes by that edge's shift.", "With r²SCAN, VASP also relaxed the states that are stable or nearly so in a larger supercell, of 168 atoms whose images lie 14.4 Å apart, and corrected them likewise. That changed their energies by +0.01 eV at +1, −0.02 eV at 0 with the hole trapped and −0.02 eV at −1. The results include those changes, while the structures, the relaxation that follows a capture and any other state's energy are the first cell's. Counting from the valence-band top, the first cell alone gave (0/−1) at 1.05 eV.", "At the level (0/−1) the hole is localised on a single O (one with 3 Sr and 2 Y neighbours). Its energy is taken from the orbital that it empties, in the distorted cell with that orbital filled, since r²SCAN would spread it out, and moves with the valence-band top from r²SCAN to HSE06. It isn't known whether the defect can turn positive, since no starting structure put a second hole into the first one's distortion.", "At a charge of −1, it has 6 O at 2.42 to 2.55 Å, where Y had 6 O at 2.25 to 2.33 Å. At a charge of 0 the defect has the localised hole. 69% of its orbital is on one O, with 14% in all on two more O nearby. The first O's 2 bonds to Y, of 2.29 Å, lengthen by 0.13 Å, and its 3 bonds to Sr, of 2.42 to 2.58 Å, lengthen by between 0.03 and 0.08 Å.", "At a charge of +1 it or the atoms near it can rearrange, but the best such structure that was found misses being stable by 0.06 eV where it comes nearest: it has 7 O at 2.35 to 2.83 Å, where Y had 6 O at 2.25 to 2.33 Å, and lies 0.5 Å off the site, and one O atom has moved 1.1 Å off its site, and two O have formed a bond of 1.52 Å.", "At a charge of 0 the defect can capture an electron from the conduction-band bottom, which frees 4.26 eV. The atoms then move, by 2.4 amu^½ Å in mass-weighted distance, and give 0.97 eV to phonons, so the emission peaks at 3.29 eV. Of that relaxation, 0.34 eV is the correction for the cell's size, mostly for the ions' polarisation beyond it. The motion and its forces are only those within the cell. By the forces that set off that motion, the phonons' mean energy is 50 meV, and so the Huang–Rhys factor is 20. That makes the band 0.52 eV wide at half its height in the cold, and 0.60 eV at 300 K. The two states' parabolas cross 2.8 eV up, which is the classical barrier to capture without light. Any error in HSE06's gap passes into these energies. Stiff modes rule the phonons' mean energy, so the Huang–Rhys factor is a lower bound. In our tests in GaN, this method's emission peaks were 0.15 to 0.9 eV too low.", "At a charge of +3 at least one starting structure didn't settle, or rearranged the whole cell, and is left out.", "The levels on the other site are only for information, and are from r²SCAN's energies in the first supercell, counted from HSE06's valence-band top. On Y2 it costs 0.38 eV more in mid-gap, and has (0/−1) at 1.01 eV.", "By this method a hole also traps itself in the perfect crystal, by 0.48 eV, so no more than the rest of its depth binds it to the defect.", "O₂ is taken as no richer than at 1000 K and 1 bar, and all else is at 0 K. With the Fermi level less than 2.92 eV below the conduction-band bottom its energy is below zero, so it would form until it had pushed the Fermi level back."]}, "run_times": {"this_property": ["Our DFT code, r²SCAN single point (28 atoms, 24 k-points): 5 s on 16 vCPUs (AMD EPYC).", "Our DFT code, HSE06 single point with band energies (28 atoms, 12 k-points, bands at 5 k-points): 2.6 min on 16 vCPUs (AMD EPYC).", "Our DFT code, r²SCAN single point with band energies (28 atoms, 48 k-points, bands at 4 k-points): 25 s on 4 vCPUs (Intel Xeon 6975P-C).", "Our DFT code, r²SCAN DFPT Γ-point phonons, permittivity and Born charges with their ground state (28 atoms, 24 k-points, further k-points of its own for the field's response): 80 s on 16 vCPUs (AMD EPYC).", "pydefect, finite-size charge corrections, 76 runs: 2 to 7 s each on 4 vCPUs, summing to 4.2 min.", "Its runs, timed or not, include those on the perfect crystal, and any on an element, but not those behind its hull of competing phases."]}}